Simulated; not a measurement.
{"formula": "Tb", "space_group": "P6_3/mmc", "property": "the elastic constants, and the bulk, shear and Young's moduli", "method": {"name": "small strains, starting from the crystal as relaxed in PBE", "program": "our DFT code", "run_in": "PBE", "as_run": ["Our DFT code strained the relaxed crystal, in PBE."], "in_general": "The cell is strained slightly along each independent direction, its atoms are relaxed, and the elastic constants are read from the stresses, in the ground state's own method and magnetic order. The moduli are Hill's means for a dense polycrystal at 0 K. They say how a perfect crystal gives at first, and nothing of when it yields or breaks. Our DFT code, VASP or ABINIT gives the forces and stresses, and our own scripts fit the constants to them. Outside our DFT code they also relax the atoms, and they correct VASP's stress for its cutoff.", "caveats": ["Our PAW files hold the 4f electrons of Tb in the core, as those of a trivalent ion, so its 4f moments and levels are left out unless a method treats that shell by name."]}, "notes": ["Our DFT code strained the relaxed crystal, in PBE."], "values": {"bulk_modulus_in_GPa": 38, "shear_modulus_in_GPa": 24, "Young's_modulus_in_GPa": 59}, "structure": {"cell": {"a": 3.633, "c": 5.677}, "sites": [["Tb", "2c", "1/3", "2/3", 0.25]], "relaxed_in": "PBE", "starting_structure": "a measured one from the Crystallography Open Database"}, "notes_on_the_results": {"notes": ["Elastic constants in GPa (atoms relaxed under strains of about 2%, x along a and y in the plane of a and b): C₁₁ = 66.8, C₁₂ = 19.5, C₁₃ = 23.8, C₃₃ = 80.4, C₄₄ = 22.6.", "A polycrystal, by Hill's mean: bulk modulus 38.5 GPa, shear modulus 23.5 GPa, Young's modulus 58.6 GPa, Poisson's ratio 0.25."]}, "run_times": {"this_calculation": ["Our DFT code, PBE relaxation in a fixed cell for the elastic constants, 2 runs (2 atoms, 7,935 k-points, 1 step): 8 to 10 s each on 4 vCPUs (Intel Xeon).", "Our DFT code, PBE relaxation in a fixed cell for the elastic constants, 2 runs (2 atoms, 7,935 k-points, 3 steps): 11 s each on 16 vCPUs (AMD EPYC).", "Together these used 7.1 vCPU-minutes."]}}